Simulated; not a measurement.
{"formula": "K3RhF6", "space_group": "C2/m", "property": "band gap", "method": {"name": "HSE06, without phonons or spin–orbit coupling, but for the values that name the coupling", "program": "dft", "known_error": "In our tests on 13 compounds of Ru, Rh or Os without moments, to which it gave under 2.3 eV, HSE06's gap was always wider than the measured one, by 0.35 eV on average."}, "notes": ["If this gap lies between the filled and the empty d levels of Rh, excitations within that shell can absorb light far below it.", "The change that spin–orbit coupling makes to the gap is from HSE06 made self-consistent with it.", "Coordinates of k are in the reciprocal axes of the conventional cell."], "values": {"band_gap_eV": 4.72, "gap_type": "direct", "valence_top_at": "zone-boundary point k = (1, 0, 0)", "conduction_bottom_at": "zone-boundary point k = (1, 0, 0)", "least_direct_gap_eV": 4.72, "band_gap_with_spin_orbit_eV": 4.62, "least_direct_gap_with_spin_orbit_eV": 4.62}, "structure": {"cell": {"a": 10.421, "b": 6.055, "c": 6.324, "beta": 123.15}, "sites": [["K", "2a", 0, 0, 0], ["K", "4i", 0.2396, 0, 0.7274], ["Rh", "2d", 0, 0.5, 0.5], ["F", "4i", 0.289, 0, 0.19], ["F", "8j", 0.0591, 0.2702, 0.3449]], "relaxed_in": "r²SCAN", "starting_structure": "a calculated one from the Open Quantum Materials Database"}, "ground_state": {"method": "r²SCAN", "program": "dft", "energy_above_hull_meV_per_atom": 18, "band_gap_eV": 2.82, "magnetic_order": "none"}, "notes_on_the_results": {"notes": ["The remaining notes are on the crystal's structure and ground state.", "The crystal lies 18 meV per atom above another structure of this formula, one built by analogy with a form of K₃RhCl₆, in space group P2_1/c."]}, "run_times": {"this_property": ["HSE06 single point with band energies (10 atoms, 60 k-points, bands at 6 k-points): 21 s on 16 vCPUs (Intel Xeon).", "r²SCAN+SOC single point with band energies (10 atoms, 48 k-points, with a search for the band edges over many further k-points): 16 s on 16 vCPUs (Intel Xeon).", "HSE06+SOC single point with band energies (10 atoms, 60 k-points, bands at 2 k-points): 2.9 min on 16 vCPUs (Intel Xeon).", "Together these used 55 vCPU-minutes."]}}